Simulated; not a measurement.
{"formula": "Y5AuIn4", "space_group": "P4/mmm", "property": "electric field gradients and quadrupole couplings", "method": {"name": "r²SCAN", "program": "dft", "known_error": "These runs use the DFT code's usual PAW data, as the ground state did."}, "notes": ["The gradients are for atoms at rest. Vzz is the tensor's principal value of largest size. A coupling is the size of eQVzz/h, for the isotope's tabulated quadrupole moment Q (Stone, IAEA, INDC(NDS)-0833, 2021). A site's number counts its element's sites in the structure's order.", "Spin–orbit coupling is left out, which can move the gradients at and beside Au and In. In our tests it moved some heavy elements' by next to nothing, and Bi's in Bi₂Se₃ by over half.", "The gradients are those of the magnetic state, whose order, uneven filling of the orbitals or slight distortion can give a site a gradient or an asymmetry that the structure's symmetry forbids. Where it makes a site's atoms differ, the largest is given. An NQR line leaves out the hyperfine field of that order, which would split it."], "caution": "The crystal's structure or ground state is in some doubt; see the notes after the results.", "values": {"sites": {"Y1": {"Vzz_1e21_V_per_m2": 0.52, "asymmetry": 0.0}, "Y2": {"Vzz_1e21_V_per_m2": 0.28, "asymmetry": 0.0}, "Y3": {"Vzz_1e21_V_per_m2": 0.81, "asymmetry": 0.0}, "Au": {"Vzz_1e21_V_per_m2": 7.95, "asymmetry": 0.0, "Vzz_axis": "along c", "isotope": "197Au", "quadrupole_coupling_size_MHz": 105, "highest_NQR_line_MHz": 52.6}, "In1": {"Vzz_1e21_V_per_m2": -10.2, "asymmetry": 0.0, "isotope": "115In", "quadrupole_coupling_size_MHz": 191, "highest_NQR_line_MHz": 31.9}, "In2": {"Vzz_1e21_V_per_m2": -9.57, "asymmetry": 0.0, "isotope": "115In", "quadrupole_coupling_size_MHz": 179, "highest_NQR_line_MHz": 29.8}}}, "structure": {"cell": {"a": 3.557, "c": 20.431}, "sites": [["Y", "1a", 0, 0, 0], ["Y", "2g", 0, 0, 0.2064], ["Y", "2g", 0, 0, 0.4125], ["Au", "1d", 0.5, 0.5, 0.5], ["In", "2h", 0.5, 0.5, 0.1035], ["In", "2h", 0.5, 0.5, 0.3098]], "relaxed_in": "r²SCAN", "starting_structure": "a calculated one from the Alexandria database"}, "ground_state": {"method": "r²SCAN", "program": "dft", "energy_above_hull_meV_per_atom": 27, "magnetic_order": "ferrimagnetic", "kind_of_order_is_decided_in_this_method": false}, "notes_on_the_results": {"notes": ["By Löwdin's projections in the DFT code, Au's d orbitals hold 9.59 electrons, and dxy + dx²−y² − (dxz + dyz)/2 − dz² is −0.01, with z along the axis of Vzz. These counts move charge from anions to cations, so they compare only between sites with like neighbours, and to about 0.03 electron. A positive imbalance makes Vzz more positive, but uneven p orbitals, which aren't counted, often outweigh it.", "The gradient at Au is less sure than the known error says. Those of linear gold(I) were 11 to 38% too small, and those of square-planar gold(III) up to 1.9 mm/s off, most of all where the measured one is near zero.", "At Y1, Y2, Y3, In1 and In2, a coarser mesh of k-points may change the gradient by up to a quarter, or by 0.04 × 10²¹ V/m² where it is small.", "The remaining notes are on the crystal's structure and ground state.", "The magnetic order is undecided, since the lowest states are too close to rank with confidence. DFT often gives a metal weak moments that the real one lacks, so this one's may not be real."]}, "run_times": {"this_property": ["r²SCAN single point with electric field gradients (10 atoms, 1,536 k-points, spin-polarised): 2.6 min on 16 vCPUs (Intel Xeon).", "r²SCAN single point with electric field gradients on a coarser k-mesh as a check (10 atoms, 784 k-points, spin-polarised): 3.7 min on 4 vCPUs (Intel Xeon).", "r²SCAN single point (10 atoms, 392 k-points, spin-polarised): 61 s on 16 vCPUs (AMD EPYC).", "Together these used 72 vCPU-minutes."]}}